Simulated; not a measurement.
{"formula": "VRhIr2", "space_group": "Amm2", "property": "electric field gradients and quadrupole couplings", "method": {"name": "r²SCAN", "program": "dft", "known_error": "These runs use's own PAW data, which differ from the ground state's."}, "notes": ["The gradients are for atoms at rest. Vzz is the tensor's principal value of largest size. A coupling is the size of eQVzz/h, for the isotope's tabulated quadrupole moment Q (Stone, IAEA, INDC(NDS)-0833, 2021). A site's number counts its element's sites in the structure's order.", "Spin–orbit coupling is left out, which can move the gradients at and beside Ir. In our tests it moved some heavy elements' by next to nothing, and Bi's in Bi₂Se₃ by over half."], "caution": "Some of these results are doubtful; see the notes after them.", "structure": {"cell": {"a": 4.313, "b": 5.4, "c": 9.38}, "sites": [["V", "2a", 0, 0, 0], ["V", "2b", 0.5, 0, 0.3353], ["Rh", "4d", 0, 0.2486, 0.2518], ["Ir", "2a", 0, 0, 0.5001], ["Ir", "2b", 0.5, 0, 0.8344], ["Ir", "4e", 0.5, 0.2489, 0.0846]], "relaxed_in": "r²SCAN", "starting_structure": "a calculated one from the Open Quantum Materials Database"}, "values": {"sites": {"V1": {"Vzz_1e21_V_per_m2": -2.58, "asymmetry": 0.42, "isotope": "51V", "quadrupole_coupling_size_MHz": 3.24, "highest_NQR_line_MHz": 0.682}, "V2": {"Vzz_1e21_V_per_m2": 0.8, "asymmetry": 0.99, "isotope": "51V", "quadrupole_coupling_size_MHz": 1.01, "highest_NQR_line_MHz": 0.193}, "Rh": {"Vzz_1e21_V_per_m2": -3.51, "asymmetry": 0.61}, "Ir1": {"Vzz_1e21_V_per_m2": -11.1, "asymmetry": 0.23, "Vzz_axis": "along a", "isotope": "191Ir", "quadrupole_coupling_size_MHz": 218, "highest_NQR_line_MHz": 110}, "Ir2": {"Vzz_1e21_V_per_m2": 6.81, "asymmetry": 0.09, "Vzz_axis": "along b (towards a neighbouring V)", "isotope": "191Ir", "quadrupole_coupling_size_MHz": 134, "highest_NQR_line_MHz": 67.3}, "Ir3": {"Vzz_1e21_V_per_m2": 6.28, "asymmetry": 0.58, "Vzz_axis": "towards a neighbouring V", "isotope": "191Ir", "quadrupole_coupling_size_MHz": 124, "highest_NQR_line_MHz": 65.3}}}, "ground_state": {"method": "r²SCAN", "program": "dft", "energy_above_hull_meV_per_atom": 0, "magnetic_order": "none"}, "notes_on_the_results": {"notes": ["By Löwdin's projections in the DFT code, Ir1's d orbitals hold 7.87 electrons, and dxy + dx²−y² − (dxz + dyz)/2 − dz² is +0.03, with z along the axis of Vzz; Ir2's d orbitals hold 7.89 electrons, and dxy + dx²−y² − (dxz + dyz)/2 − dz² is −0.01, with z along the axis of Vzz; Ir3's d orbitals hold 7.88 electrons, and dxy + dx²−y² − (dxz + dyz)/2 − dz² is −0.01, with z along the axis of Vzz. These counts move charge from anions to cations, so they compare only between sites with like neighbours, and to about 0.03 electron. A positive imbalance makes Vzz more positive, but uneven p orbitals, which aren't counted, often outweigh it.", "The gradient at Ir1, Ir2 and Ir3 is less sure than the known error says.", "At V1, V2 and Rh, a coarser mesh of k-points may change the gradient by up to a quarter, or by 0.04 × 10²¹ V/m² where it is small.", "Where the asymmetry is near 1, Vzz's sign and axis say little."]}, "run_times": {"this_property": ["r²SCAN single point with electric field gradients (8 atoms, 3,510 k-points): 84 s on 4 vCPUs (Intel Xeon).", "r²SCAN single point with electric field gradients on a coarser k-mesh as a check (8 atoms, 1,728 k-points): 2.9 min on 4 vCPUs (Intel Xeon).", "r²SCAN single point (8 atoms, 864 k-points): 36 s on 4 vCPUs (AMD EPYC).", "Together these used 20 vCPU-minutes."]}}